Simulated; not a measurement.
{"formula": "EuCu5In", "space_group": "R-3m", "property": "altermagnetism and spin splitting", "method": {"name": "r²SCAN", "program": "dft", "known_error": "Its classing of a given order agreed with a second analysis for all 137 antiferromagnets in our tests, so it is as sure as the calculated order and structure."}, "notes": ["These values belong to the calculated collinear order, which may well not be the real one, and another order would have others.", "The remaining notes are on the crystal's structure and ground state.", "r²SCAN puts Eu's filled 4f levels too high, which narrows the gap of a compound of divalent Eu or closes it, and its volume can be 5% too small. It also binds trivalent Eu too weakly, by about 0.6 eV for each Eu atom beyond its usual error, in our test against measurement.", "r²SCAN can choose the wrong magnetic order in a metal."], "structure": {"cell": {"a": 5.042, "c": 30.181}, "sites": [["Eu", "3a", 0, 0, 0], ["Eu", "3b", 0, 0, 0.5], ["Cu", "6c", 0, 0, 0.1659], ["Cu", "6c", 0, 0, 0.3012], ["Cu", "18h", 0.1664, 0.8336, 0.901], ["In", "6c", 0, 0, 0.3892]], "relaxed_in": "r²SCAN", "starting_structure": "a measured one from the Crystallography Open Database"}, "values": {"is_altermagnet": false, "largest_spin_moment_within_a_sphere_μB": 6.74}, "ground_state": {"method": "r²SCAN", "program": "dft", "energy_above_hull_meV_per_atom": 6, "magnetic_order": "antiferromagnetic"}, "notes_on_the_results": {"notes": ["In the calculated order, spins are opposed in 2/3 of the Eu1–Eu1 pairs at 5.04 Å and in none of the Eu2–Eu2 pairs at 5.04 Å. An element's sites are numbered as they come in the structure. The real crystal's pattern can be another.", "It isn't an altermagnet, since a translation takes one spin's atoms to the other's, which makes the two spins' bands the same at every k-point. None of the orders that were searched is one."]}}